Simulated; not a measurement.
{"property": "how strain changes a hop's barrier", "host": "fcc Ag", "formula": "Ag", "defect": "Cr on a site of Ag paired with a vacancy of Ag", "symbol": "Cr_Ag–v_Ag", "method": "Plane-wave PAW DFT, in a supercell of 108 sites with 4×4×4 k-points, Methfessel–Paxton smearing of 0.2 eV and the defect's own symmetry, at 0 K and without vibrations, dispersion or spin–orbit coupling. The starts are the lowest form and the highest saddle of the lowest path for long-range travel that a search with elastic bands had found in r²SCAN, without strain and with an older build. That path keeps the vacancy within 4.2 Å of the guest. PBEsol relaxed the atoms to 0.005 eV/Å without strain, and to 0.01 at each strain of the series. The saddle, to twice those forces, came from a minimum-mode search on 2×2×2 k-points that tested its curvature and order once but not its ends, and was mostly followed by relaxations across that mode and our own Newton steps along it. r²SCAN and RPBE each moved the atoms again, without strain. Each method has its own lattice and elastic constants, and its cutoff's middle is 390 eV in PBEsol, 570 eV in r²SCAN and 390 eV in RPBE. Each relaxed cell was searched for lower electronic states of that symmetry. A strained one starts from the unstrained structure and magnetic order, so another form may come lower under strain. Dipoles come from the stress less the perfect supercell's, averaged over the defect's own symmetry.", "known_error": "This kind missed its check against measurements. The main methods missed five measured migration volumes, all small and four of them in metals, by 93% of their mean size on average, and one in its sign. PBEsol came within 15% on average of ten activation volumes of diffusion in Cu, Ag, Au and Al, but those are mostly the vacancy's formation. Five interstitials' anisotropies at rest in bcc metals came within 4% on average, though four were measured only as one range. No compound or saddle's anisotropy was checked. The k-mesh suits the barrier and the migration volume, in which its error mostly cancels, but is coarse for each state's own relaxation volume and dipole. ", "definitions": "Strain and stress are positive in tension. The conventional cell's a lies along x and its b in the plane of x and y, and tensors are listed as xx, yy, zz, yz, xz and xy. The elastic dipole is minus the formation energy's slope in the strain, with the atoms' chemical potentials fixed. The relaxation volume is that energy's slope in the pressure, where 1 Å³ is 6.24 meV/GPa. It's the crystal's change of volume at a fixed number of sites. An atom's listed neighbours are only its nearest, and may leave out bonds that are over about a tenth longer. So these volumes and the series leave out the new site that a vacancy's atom may take elsewhere, which its formation volume and enthalpy would include. The barrier is the saddle's energy over the lowest form's, which needn't lie beside it, and leaves out the defect's formation. The migration dipole is the saddle's less the mean over the lowest form's orientations, and a positive migration volume means that pressure raises the barrier. Under biaxial strain the crystal is a film on the named plane with a free face, and under uniaxial stress a bar along the named direction with free sides, both by linear elasticity. Slopes are for the printed orientation under each equivalent plane or direction. The series takes at each sign the one that lowers the energy most, as if the defect could turn, and does so for the form and the saddle separately, so it gives the easiest copy of this hop, which needn't be enough for long-range travel. The barrier's slopes hold only while a strain splits the lowest form's orientations by less than kT.", "notes": ["In this host even 6×6×6 k-points leave a solute's relaxation volume somewhat uncertain. ", "Another saddle on the path lay within 0.15 eV of this one, and could become the highest under strain.", "Another form lay within 0.15 eV of the lowest, and could fall below it under strain."], "host_crystal": {"space_group": "Fm-3m", "a_b_c_Å": {"PBEsol": [4.054, 4.054, 4.054], "r²SCAN": [4.105, 4.105, 4.105], "RPBE": [4.211, 4.211, 4.211]}, "volume_per_atom_Å3": {"PBEsol": 16.65, "r²SCAN": 17.29, "RPBE": 18.67}, "bulk_modulus_GPa": {"PBEsol": 119, "r²SCAN": 103, "RPBE": 74}, "elastic_constants_in_PBEsol_GPa": {"C11": 144, "C12": 106, "C44": 53}}, "lowest_form": {"structure_in_PBEsol": {"point_group_within_0.04_Å": "4mm", "in_words": "One Cr has 12 Ag at 2.85 to 2.86 Å, and lies on a site of Ag, which in the perfect crystal has 12 neighbours at a mean 2.87 Å. A site of Ag, which in the perfect crystal has 12 neighbours at a mean 2.87 Å, is empty, with 12 Ag at 2.82 to 2.83 Å from its middle. The largest moments, in μB, are 3.76 on Cr.", "nearest_atoms_Å": ["Cr 2.02 0.00 0.00", "Ag -0.01 1.99 0.00", "Ag -0.01 0.00 1.99", "Ag -2.02 2.00 2.00", "Ag -0.01 -1.99 0.00", "Ag -0.01 0.00 -1.99", "Ag -2.02 -2.00 2.00", "Ag -2.02 2.00 -2.00", "Ag -2.02 -2.00 -2.00", "Ag -4.03 2.00 0.00", "Ag -4.03 0.00 2.00", "Ag -4.03 -2.00 0.00", "Ag -4.03 0.00 -2.00", "Ag 2.02 2.01 2.01", "Ag 2.02 -2.01 2.01", "Ag 2.02 2.01 -2.01", "Ag 2.02 -2.01 -2.01", "Ag 4.05 2.02 0.00", "Ag 4.05 0.00 2.02", "Ag 4.05 -2.02 0.00"]}, "change_in_the_cell's_moment_μB": {"PBEsol": 4.5, "r²SCAN": 4.7, "RPBE": 4.6}, "guest's_moment_μB": {"PBEsol": 3.8, "r²SCAN": 4.0, "RPBE": 4.0}, "Bader_charges_and_volumes_in_PBEsol": "Cr +0.74 e and 12.9 Å³", "elastic_dipole_eV": {"PBEsol": [-4.8, -4.7, -4.7, 0.0, 0.0, 0.0], "r²SCAN": [-4.1, -4.0, -4.0, 0.0, 0.0, 0.0], "RPBE": [-2.9, -2.8, -2.8, 0.0, 0.0, 0.0]}, "relaxation_volume_Å3": {"PBEsol": -6.4, "r²SCAN": -6.3, "RPBE": -6.2}}, "saddle": {"structure_in_PBEsol": {"point_group_within_0.04_Å": "mmm", "in_words": "One Cr lies between the sites, with 4 Ag at 2.63 Å. A site of Ag, which in the perfect crystal has 12 neighbours at a mean 2.87 Å, is empty, with 7 Ag at 2.74 to 2.82 Å and 4 Ag at 3.00 Å from its middle. A second has the same distances. The largest moments, in μB, are 3.97 on Cr.", "nearest_atoms_Å": ["Cr 0.00 0.00 0.00", "Ag -1.04 -1.04 2.19", "Ag 1.04 1.04 2.19", "Ag -1.04 -1.04 -2.19", "Ag 1.04 1.04 -2.19", "Ag -2.92 -0.95 0.00", "Ag 0.95 2.92 0.00", "Ag 2.92 0.95 0.00", "Ag -0.95 -2.92 0.00", "Ag -2.99 2.99 0.00", "Ag 2.99 -2.99 0.00", "Ag -2.99 1.00 2.01", "Ag -1.00 2.99 2.01", "Ag 2.99 -1.00 2.01", "Ag 1.00 -2.99 2.01", "Ag -2.99 1.00 -2.01", "Ag -1.00 2.99 -2.01", "Ag 2.99 -1.00 -2.01", "Ag 1.00 -2.99 -2.01"]}, "change_in_the_cell's_moment_μB": {"PBEsol": 4.5, "r²SCAN": 4.6, "RPBE": 4.5}, "guest's_moment_μB": {"PBEsol": 4.0, "r²SCAN": 4.2, "RPBE": 4.2}, "Bader_charges_and_volumes_in_PBEsol": "Cr +0.73 e and 15.9 Å³", "elastic_dipole_eV": {"PBEsol": [-4.5, -4.5, 1.2, 0.0, 0.0, 0.5], "r²SCAN": [-3.8, -3.8, 1.2, 0.0, 0.0, 0.7], "RPBE": [-2.8, -2.8, 1.7, 0.0, 0.0, 0.6]}, "relaxation_volume_Å3": {"PBEsol": -3.5, "r²SCAN": -3.3, "RPBE": -2.9}}, "hop": {"largest_moves_between_its_ends": "Cr by (-2.0, 2.0, 0.0) Å", "barrier_eV": {"PBEsol": 0.81, "r²SCAN": 0.67, "RPBE": 0.66}, "migration_dipole_eV": {"PBEsol": [0.2, 0.2, 5.9, 0.0, 0.0, 0.5], "r²SCAN": [0.2, 0.2, 5.3, 0.0, 0.0, 0.7], "RPBE": [0.0, 0.0, 4.5, 0.0, 0.0, 0.6]}, "migration_volume_Å3": {"PBEsol": 2.9, "r²SCAN": 3.0, "RPBE": 3.3}, "slopes_of_the_barrier": {"meV_per_%_of_biaxial_strain": {"(1 1 1), (1 1 -1)": {"PBEsol": -18, "r²SCAN": -12, "RPBE": -11}, "(1 -1 -1), (1 -1 1)": {"PBEsol": -30, "r²SCAN": -30, "RPBE": -25}}, "meV_per_%_of_strain_under_uniaxial_stress": {"[1 0 0], [0 1 0]": {"PBEsol": 24, "r²SCAN": 21, "RPBE": 19}, "[0 0 1]": {"PBEsol": -57, "r²SCAN": -51, "RPBE": -45}}}, "classical_rates_with_an_assumed_prefactor_of_1e13_per_s": {"at_400_°C": {"log10_of_hops_per_s": {"PBEsol": 6.9, "r²SCAN": 8.0, "RPBE": 8.0}, "factor_at_1_GPa_of_pressure": {"PBEsol": 0.74, "r²SCAN": 0.73, "RPBE": 0.7}, "range_of_the_methods_in_decades": 1.1}}}, "agreement_of_the_methods": "Each of the defect's volumes and slopes has 3 methods. Of the 7 that aren't close to zero, they agree on every sign, and their range is a median 19% of the largest size.", "series_in_PBEsol": {"hydrostatic_pressure": {"volume_change_%": [-1.5, 0.0, 1.5], "pressure_GPa": [1.87, 0.0, -1.7], "lowest_form": {"mean_distance_from_Cr_to_its_12_nearest_Ag_Å": [2.835, 2.849, 2.864], "mean_distance_from_an_empty_site_of_Ag_to_its_neighbours_Å": [2.811, 2.827, 2.843]}, "saddle": {"mean_distance_from_Cr_to_its_4_nearest_Ag_Å": [2.619, 2.635, 2.649], "mean_distance_from_an_empty_site_of_Ag_to_its_neighbours_less_any_that_has_left_its_site_Å": [2.853, 2.869, 2.885]}, "barrier_eV": [0.842, 0.81, 0.779]}, "biaxial_strain_on_(1 1 1)_unless_another_is_named": {"strain_%": [-2.0, -1.0, 0.0, 1.0, 2.0], "stress_GPa": [-4.72, -2.18, 0.0, 1.84, 3.35], "volume_change_per_unit_strain": 1.12, "lowest_form": {"mean_distance_from_Cr_to_its_12_nearest_Ag_Å": [2.827, 2.838, 2.849, 2.86, 2.871], "mean_distance_from_an_empty_site_of_Ag_to_its_neighbours_Å": [2.8, 2.814, 2.827, 2.841, 2.855]}, "saddle": {"plane": ["(1 1 1)", "(1 1 1)", null, "(1 -1 -1)", "(1 -1 -1)"], "mean_distance_from_Cr_to_its_4_nearest_Ag_Å": [2.618, 2.627, 2.635, 2.649, 2.665], "mean_distance_from_an_empty_site_of_Ag_to_its_neighbours_less_any_that_has_left_its_site_Å": [2.847, 2.859, 2.869, 2.883, 2.898]}, "barrier_eV": [0.846, 0.828, 0.81, 0.774, 0.726]}, "uniaxial_stress_along_[1 0 0]_unless_another_is_named": {"strain_%": [-1.0, 0.0, 1.0], "stress_GPa": [-0.51, 0.0, 0.56], "volume_change_per_unit_strain": 0.15, "lowest_form": {"direction": ["[1 0 0]", null, "[0 1 0]"], "mean_distance_from_Cr_to_its_12_nearest_Ag_Å": [2.848, 2.849, 2.851], "mean_distance_from_an_empty_site_of_Ag_to_its_neighbours_Å": [2.825, 2.827, 2.829]}, "saddle": {"direction": ["[1 0 0]", null, "[0 0 1]"], "mean_distance_from_Cr_to_its_4_nearest_Ag_Å": [2.637, 2.635, 2.644], "mean_distance_from_an_empty_site_of_Ag_to_its_neighbours_less_any_that_has_left_its_site_Å": [2.867, 2.869, 2.871]}, "barrier_eV": [0.785, 0.81, 0.753]}}, "run_times": ["PBEsol relaxation and search for lower states of the perfect supercell, in the DFT code (108 atoms): 141 s on 16 vCPUs (AMD EPYC).", "PBEsol relaxation and search for lower states, in the DFT code (107 atoms): 227 s on 32 vCPUs (AMD EPYC).", "PBEsol relaxations and searches for lower states under strain of the perfect supercell, in the DFT code, 6 runs (108 atoms): 252 to 901 s each on 16 vCPUs (AMD EPYC).", "PBEsol relaxations and searches for lower states under strain, in the DFT code, 3 runs (107 atoms): 290 to 2,176 s each on 32 vCPUs (AMD EPYC, Intel Xeon).", "PBEsol saddle search, in the DFT code (107 atoms): 1,090 s on 32 vCPUs (Intel Xeon).", "PBEsol saddle search and search for lower states, in the DFT code (107 atoms): 273 s on 32 vCPUs (Intel Xeon).", "PBEsol saddle searches and searches for lower states under strain, in the DFT code, 3 runs (107 atoms): 367 to 1,248 s each on 32 vCPUs (AMD EPYC, Intel Xeon).", "r²SCAN relaxation and search for lower states of the perfect supercell, in the DFT code (108 atoms): 361 s on 16 vCPUs (Intel Xeon).", "r²SCAN relaxation and search for lower states, in the DFT code (107 atoms): 456 s on 32 vCPUs (Intel Xeon).", "r²SCAN saddle search and search for lower states, in the DFT code (107 atoms): 473 s on 32 vCPUs (AMD EPYC 9755).", "RPBE relaxation and search for lower states of the perfect supercell, in the DFT code (108 atoms): 69 s on 16 vCPUs (AMD EPYC).", "RPBE relaxation and search for lower states, in the DFT code (107 atoms): 206 s on 32 vCPUs (Intel Xeon).", "RPBE saddle search and search for lower states, in the DFT code (107 atoms): 190 s on 32 vCPUs (Intel Xeon)."]}